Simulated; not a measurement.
{"film": "amorphous In–Ga–Zn oxide (In:Ga:Zn = 1:2:1)", "defect": "an oxygen vacancy", "method": "Plane-wave PAW DFT in VASP 6.6.1, with the potentials In_d, Ga_d_GW, Zn, O and H, at 450 eV, in a periodic amorphous cell of about 72 metal atoms, made self-consistent at the one k-point (¼, ¼, ¼). Each run begins with a rough one in PBEsol, which in a charged cell gives a BRMIX warning, as it starts from neutral atoms. Every run is a single point at a structure that r²SCAN relaxed in our DFT code, in a cell that a learned potential had quenched. A defect's structure is a minimum from a search about one site. It needn't be the lowest there, nor its charge the stable one. The cell has one defect for about 100 O, and a uniform background cancels any charge. Its O are matched to the perfect film's by the least movement, which also names any vacant site, and a distance from the defect is from the nearest of that site and its H. r²SCAN and LAK are meta-GGAs, and HSE06 is a screened hybrid. A shift is a core electron's binding energy, as XPS sees it, less its element's mean in the perfect cell. An initial-state shift has no hole, and is that of the depth of r²SCAN's 1s level, for the metals too. A shift with the hole comes from the cost in total energy of taking an electron from one atom's O 1s, In 3d, Ga 2p or Zn 2p shell and out of the cell, while the valence electrons relax, without spin, and the atoms and the other core electrons are held. That cost less the 1s level's depth is set against its mean over eight O, or two atoms of that metal, drawn at random from the perfect cell, and the difference is added to the initial-state shift. A defect's cell is aligned with the perfect one on the levels of the half of the atoms that lie furthest from the defect. The atoms described are any hydroxyl's O, the nearest metal to any H on metal and, where electrons are trapped, the nearby metal or pair of metals whose spheres gain most s electrons in r²SCAN. Beside an H, those must also match the metals that hold the electrons in our DFT code. If that leaves no O or no metal, the most changed one is added, which is that within 4 Å whose 1s level the defect moves most, up or down. In, Ga and Zn count as bonded to O within 2.65, 2.35 and 2.5 Å, and to H within 2.45, 2.2 and 2.25, and H to O within 1.3.", "film's_making": "The film is modelled by 8 cubic, periodic and stoichiometric cells of 171 atoms, with no surface and no hydrogen of their own. A learned potential cooled each from a melt, at 10 K/ps from 1,900 to 700 K, at no pressure. r²SCAN relaxed the cells to zero pressure, though a cube keeps a shear stress of about 1 GPa, and aged them: it put a vacancy (neutral, and +2) or a proton at each O, or a hydride beside each metal atom, relaxed, undid that and relaxed again, and kept any form that was over 0.04 eV lower with no O–O or metal–metal bond. A wider search can still find lower ones. A sputtered or ALD film isn't made so, and its structure may differ.", "known_errors": "An initial-state shift can have the wrong sign beside a defect: in our first 450 or so defects, r²SCAN's hole added 0.4 to 1.0 eV at a hydroxyl, and took 0.3 to 1.0 eV from a metal with trapped electrons, 0.2 ± 0.1 from a hydride's metal and 0.1 ± 0.2 from an O beside a vacancy. Beside a charged defect that was alone, with no free carriers, the shifts would be roughly 0.2 eV higher for each positive charge and lower for each negative one, which can be 100% of them, and that isn't added. The few drawn atoms leave the zero of the shifts with a hole unsure by about 0.04 eV, or 8% of a shift of 0.5 eV. In five defects' cells, a cutoff of 600 eV or four k-points moved r²SCAN's shifts by at most 0.01 eV, or 2% of their mean size. Between gases, such shifts were within about 5% of those of PySCF with all electrons, though each metal had only two or three gases. No larger cell was tried, and no second code has repeated a film.", "lab_check": "Against hydroxyls' measured O 1s shifts in eight crystalline hydroxides and oxyhydroxides, r²SCAN's were 14% (0.16 eV) off on average, mostly too small, which passes our bar of 25%. LAK's and HSE06's were 12% off. In amorphous InGaZnO₄, ZnGa₂O₄ and ZnAl₂O₄, seven separations of O 1s from a metal's line, less the same in that metal's own oxide, were 92% (0.23 eV) off in r²SCAN, which misses that bar, though the sources themselves scatter by 0.1 to 0.3 eV. The shifts of metal–metal bonds in GaSe and InSe had the right sign and were 33% too small, but are too few for a test. No shift at a vacancy or a hydride was checked.", "series": "XPS shifts: oxygen vacancies in amorphous In–Ga–Zn oxide (In:Ga:Zn = 1:2:1)", "cell": {"name": "cell 7, site 97", "atoms_with_no_defect": "In18 Ga36 Zn18 O99", "side_Å": 12.81, "film's_density_g/cm³": 5.66}, "charge": "+2", "metals_about_the_vacant_site_in_the_perfect_film": "InGa2", "atoms_within_4_Å_of_the_defect_or_described_below,_by_their_numbers_in_this_cell,_xyz_in_Å": "the vacant site: 0.00 0.00 0.00; In 5: -0.20 -2.38 0.02; Ga 26: 0.38 0.06 -2.41; O 76: 0.39 -1.70 -1.84; O 112: -2.30 -1.22 -0.07; O 160: 1.98 -1.68 0.55; O 103: 0.32 2.66 0.27; Zn 62: 1.37 -0.76 2.25; Zn 65: -1.95 -0.66 1.90; O 94: -0.38 -1.83 2.11; O 117: 2.37 0.46 -1.62; O 150: -2.37 1.63 -0.63; Zn 61: 2.00 2.19 -0.52; O 144: 0.97 1.10 2.66; Ga 47: -0.27 2.31 1.97; O 104: -1.92 1.29 1.99; Ga 48: -2.87 0.04 -1.33; O 95: -1.66 -0.07 -2.70; O 91: 0.14 1.86 -2.64; In 10: -0.97 3.06 -1.27; In 13: 3.57 -1.17 -0.90", "atoms": [{"line": "O 1s of atom 112", "is": "the most changed O within 4 Å", "neighbours_(and_how_many_O_each_metal_has)": "Ga at 1.87 Å (4 O), Zn at 2.08 Å (4 O), In at 2.18 Å (6 O), In at 2.40 Å (6 O)", "from_the_defect_Å": 2.6, "in_the_perfect_film": "Ga at 1.84 Å (4 O), Zn at 2.01 Å (4 O), In at 2.11 Å (6 O), In at 2.59 Å (7 O)", "moved_from_there_Å": 0.19, "initial-state_shift_in_r²SCAN_eV": 0.28, "of_which_the_change_from_the_perfect_film_eV": 0.36, "shift_with_the_hole_eV": {"r²SCAN": 0.05, "LAK": 0.07, "HSE06": 0.05}}, {"line": "Ga 2p of atom 47", "is": "the most changed metal within 4 Å", "neighbours": "O at 1.84, 1.86, 1.94, 2.11 and 2.17 Å; nearest metal Ga at 2.87 Å", "from_the_defect_Å": 3.05, "in_the_perfect_film": "O at 1.84, 1.84, 1.86 and 1.87 Å; nearest metal Zn at 2.93 Å", "moved_from_there_Å": 1.17, "initial-state_shift_in_r²SCAN_eV": 0.1, "of_which_the_change_from_the_perfect_film_eV": 0.41, "shift_with_the_hole_eV": {"r²SCAN": 0.07, "LAK": 0.09, "HSE06": 0.07}}], "other_atoms_within_4_Å": {"columns": "the atom (and its neighbours), its distance from the defect in Å, its initial-state shift in r²SCAN, and the change in that from the perfect film, in eV", "rows": ["In 5 (6 O, was 7 O) 2.39 0.06 0.06", "Ga 26 (5 O) 2.44 0.40 0.30", "O 76 (In2Ga) 2.54 -0.04 0.21", "O 160 (In2GaZn) 2.66 -0.09 0.16", "O 103 (InGaZn) 2.70 -0.06 -0.04", "Zn 62 (4 O) 2.74 -0.42 0.04", "Zn 65 (4 O) 2.80 0.15 -0.07", "O 94 (In2Zn2) 2.82 0.03 0.12", "O 117 (InGa2Zn) 2.91 0.82 0.12", "O 150 (InGa2) 2.95 -0.54 -0.06", "Zn 61 (4 O) 3.02 0.12 -0.10", "O 144 (InGaZn) 3.03 -0.41 -0.10", "O 104 (Ga3Zn) 3.05 0.03 -0.21", "Ga 48 (4 O) 3.16 -0.10 0.09", "O 95 (Ga3Zn) 3.17 0.17 -0.01", "O 91 (InGaZn) 3.24 -0.16 -0.21", "In 10 (5 O) 3.45 -0.18 -0.14", "In 13 (6 O) 3.86 0.53 -0.16"]}, "initial-state_shifts_in_r²SCAN_of_the_cell's_98_O": {"mean_change_from_the_perfect_film_of_the_11_within_4_Å_eV": 0.03, "greatest_eV": {"here": 0.89, "at_the_same_sites_in_the_perfect_film": 0.83}, "number_over_+0.8_eV": {"here": 2, "at_the_same_sites_in_the_perfect_film": 3}}, "rough_addition_to_the_shifts_beside_the_defect_if_it_were_alone,_with_no_background_or_free_carriers,_as_a_point_charge_in_the_film's_calculated_static_permittivity_eV": 0.43, "mean_seconds_for_one_hole_on_16_vCPUs,_with_the_last_two_starting_from_r²SCAN's_orbitals": {"the start in PBEsol": 260, "r²SCAN": 472, "LAK": 492, "HSE06": 2961}, "run_times": ["r²SCAN ground state, with core levels and field gradients, in VASP, 2 runs (170 to 171 atoms): 415 to 662 s each on 16 vCPUs (AMD EPYC).", "single points with a core hole in r²SCAN, then LAK, then HSE06, in VASP, 2 runs (170 atoms): 3,869 to 4,507 s each on 16 vCPUs (AMD EPYC).", "LAK ground state, with core levels and field gradients, in VASP (170 atoms): 841 s on 16 vCPUs (AMD EPYC).", "HSE06 ground state, with core levels and field gradients, in VASP (170 atoms): 2,666 s on 16 vCPUs (Intel Xeon)."]}